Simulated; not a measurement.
{"material": "amorphous SiO₂/largely crystalline HfO₂ with an oxide layer of 50% Hg and 50% Zr", "family": "dipole layers between amorphous silica and largely crystalline hafnia", "design": {"dopant": "Zr", "codopant": "Hg", "share": 50}, "added_cations_1e14_per_cm2": {"Hg": 3.63, "Zr": 3.63}, "method": "Learned potentials made this structure. NEP89 quenched the two films, and PET-MAD relaxed them, and then, with every mass set to 25 u, melted the middle of the stack at 5000 K, held it at 3200 K for 4.5 ps, cooled it to 1400 K in 9 ps and then to 100 K, and relaxed it. r²SCAN at 500 eV (PAW, Γ point, dipole correction) then relaxed it for up to 12 steps, towards 0.12 eV/Å. Atoms tagged 0 stayed where the potentials put them, and those tagged 2 moved as one body. The undoped stacks' and crystalline oxides' values were calculated beforehand in the DFT code, with the same PAW files. A threshold shift is the vacuum step of a blank, which is the same stack with a layer of HfO₂, less this stack's.", "check_against_measurements": "This method missed its check: for six elements, differences between mean shifts were 0.32 V off, where 0.25 was allowed and predicting no change gives 0.44. That supports a large change's direction, and not its size. The other quantities are unchecked. No measured shift was compared for Hg. No measured shift was compared for Zr.", "limits": "There is no silicon channel, gate metal or fixed charge, and the layer was put at the interface by hand. The potentials have no explicit long-range electrostatics. PET-MAD's energies favour large dipoles more than r²SCAN's do, so it probably exaggerates differences between layers. The slab's free faces can set its gap. The melt's height is fixed by an assumed volume for each oxide, which the added thickness mostly repeats.", "note": "This is one small glass. Its step scatters from glass to glass by 0.6 to 1.2 V, depending on the layer, so only the mean of many is a prediction. A state's shares are as the DFT code divides it among the atoms, and another division would give other shares.", "zero_of_the_shifts": "The blank only adds HfO₂ to HfO₂, which should shift nothing, yet its vacuum step lies 0.26 ± 0.05 V from that of the stack with no layer, for an unknown cause. So the zero of these shifts is unsure by about that much, and those from the blank were mostly more negative than the measured ones.", "left_out_of_the_mean_because": "the gap was under 0.2 eV", "r2SCAN": {"vacuum_step_hafnia_less_silica_eV": -0.564, "slab_gap_eV": 0.018, "highest_filled_state_shares": {"O": 0.78, "Si": 0.0, "Hf": 0.04, "Zr": 0.01, "Hg": 0.17}, "lowest_empty_state_shares": {"O": 0.88, "Si": 0.0, "Hf": 0.04, "Zr": 0.01, "Hg": 0.07}, "threshold_shift_V": -1.058, "largest_force_left_eV_per_angstrom": 0.109, "dopants": {"Hg": {"effective_coordination_number": 4.48, "oxygen_bond_angstrom": 2.47, "share_of_its_oxygens_on_Si": 0.71, "share_of_its_oxygens_on_Hf": 0.29}, "Zr": {"effective_coordination_number": 5.13, "oxygen_bond_angstrom": 2.071, "share_of_its_oxygens_on_Si": 0.37, "share_of_its_oxygens_on_Hf": 0.68}}, "Si_O_Si_bridges": 40, "oxygens_on_one_Si": 16, "O_O_bonds": 0}, "structure_from_the_learned_potentials": {"cell_angstrom": [10.5, 10.5, 29.0], "elements": "O Si O Si O O O Si Si Si Si O O O O O O O Si O O O O O O O O Si Si O O O Si Si Si Si O O O O O Si O Si Si O O Si O O O Si Si Si O O Si O O O O O O O O O O Si Si O O Si O O O O Hf O Hf O Hf O O O O O O O Hf O O O O Hf O Hf Hf Hf Hf Hf O O O O O O O O Hf Hf O O O O O O O O Hf Hf O O Hf O Hf O O Hf O Hf O Hf O O Hf O Hf O Hf Hf O Hf O O O O O O O Zr Hg Hg O Zr O Hg O Hg Zr O O Zr O O", "tags": "11100011011101111000110011011101001011001111000111100000000100000100000112211211111112122112122122112222121111211122211212222222211211212212112211111111111111111111", "positions_angstrom": [[8.883, 3.448, 11.834], [2.857, 1.844, 12.35], [7.159, 2.142, 10.288], [8.991, 2.382, 6.38], [5.299, 9.043, 7.279], [9.316, 6.219, 5.294], [3.518, 0.074, 18.473], [10.27, 10.316, 10.466], [4.609, 7.704, 7.862], [1.842, 4.384, 11.468], [7.305, 2.769, 11.778], [3.226, 1.505, 10.786], [9.418, 9.768, 7.641], [1.356, 10.472, 10.128], [6.889, 5.613, 9.575], [3.098, 5.094, 12.146], [4.313, 5.188, 9.609], [3.86, 3.095, 8.167], [1.38, 1.75, 6.739], [6.755, 5.609, 5.286], [1.575, 2.902, 12.162], [4.892, 7.632, 9.448], [10.026, 8.776, 5.293], [5.055, 3.831, 6.027], [8.411, 6.063, 12.081], [9.197, 0.76, 9.646], [8.08, 2.36, 7.734], [5.479, 6.22, 10.063], [9.403, 4.98, 11.445], [1.692, 6.735, 16.095], [10.437, 7.407, 7.492], [4.085, 2.654, 12.963], [5.292, 5.45, 5.96], [2.692, 6.386, 6.311], [2.584, 0.811, 9.471], [8.342, 5.941, 8.92], [5.733, 6.586, 11.642], [9.461, 5.262, 9.839], [0.071, 2.704, 6.652], [8.96, 0.892, 5.675], [1.982, 4.217, 9.838], [7.194, 9.924, 17.143], [0.447, 5.147, 11.883], [0.844, 8.142, 16.235], [9.948, 10.167, 6.143], [8.339, 5.241, 7.479], [8.464, 3.611, 5.461], [7.789, 1.352, 9.026], [9.942, 0.018, 12.027], [1.914, 9.292, 15.872], [7.227, 1.754, 13.048], [4.161, 2.634, 6.645], [5.199, 0.071, 7.794], [8.218, 5.172, 5.86], [0.951, 0.298, 6.141], [2.693, 2.35, 5.973], [10.4, 7.28, 5.861], [2.547, 5.174, 7.404], [3.906, 0.121, 8.772], [10.094, 8.759, 9.966], [8.208, 7.57, 8.76], [5.4, 6.366, 7.327], [3.919, 6.022, 5.277], [6.625, 0.3, 8.502], [1.715, 1.569, 8.302], [4.814, 7.971, 15.063], [4.995, 1.237, 6.668], [9.597, 8.398, 8.491], [3.162, 4.442, 8.732], [3.12, 7.67, 7.205], [1.366, 6.71, 5.459], [7.024, 6.649, 12.696], [4.463, 1.248, 15.579], [1.9, 9.731, 23.719], [1.901, 6.233, 23.723], [0.132, 6.242, 19.944], [4.161, 4.283, 19.507], [1.899, 2.731, 23.72], [5.044, 1.261, 19.181], [2.446, 9.702, 20.492], [1.775, 0.91, 19.554], [0.464, 7.952, 17.835], [2.685, 5.597, 19.898], [5.528, 5.941, 19.751], [8.076, 4.806, 18.659], [4.306, 4.484, 21.71], [5.512, 9.834, 20.053], [9.555, 4.489, 21.709], [3.051, 7.982, 23.295], [0.099, 0.941, 15.115], [3.543, 5.148, 14.869], [9.559, 7.981, 21.71], [6.648, 8.392, 17.247], [3.048, 0.982, 23.292], [6.826, 0.984, 21.906], [6.494, 1.596, 14.959], [0.465, 9.731, 22.19], [5.716, 6.233, 22.194], [3.855, 8.831, 19.596], [8.899, 4.319, 16.581], [9.552, 0.988, 21.707], [1.58, 4.484, 21.905], [9.592, 9.735, 23.658], [9.59, 2.736, 23.659], [9.965, 4.232, 14.867], [9.593, 6.233, 23.665], [4.965, 3.013, 17.88], [0.146, 4.911, 17.71], [1.684, 6.139, 18.342], [9.835, 4.218, 19.498], [6.83, 4.485, 21.904], [5.572, 6.083, 16.757], [9.392, 2.789, 17.986], [7.398, 8.018, 13.452], [4.302, 0.983, 21.709], [7.152, 6.233, 23.722], [4.342, 9.734, 23.667], [8.023, 6.117, 16.38], [9.741, 1.146, 16.96], [8.297, 0.984, 23.291], [2.238, 2.642, 15.849], [4.342, 6.231, 23.663], [8.302, 7.982, 23.294], [1.585, 7.983, 21.904], [3.048, 4.481, 23.294], [7.149, 2.735, 23.721], [6.832, 7.982, 21.905], [5.712, 2.734, 22.193], [7.151, 9.732, 23.72], [6.9, 6.396, 18.354], [0.482, 2.683, 20.088], [5.713, 9.732, 22.194], [7.948, 7.72, 19.35], [3.15, 2.41, 19.614], [0.463, 2.734, 22.19], [3.287, 7.607, 18.06], [8.3, 4.484, 23.293], [1.577, 0.982, 21.903], [3.814, 6.796, 16.234], [0.465, 6.234, 22.194], [5.69, 2.878, 20.184], [6.708, 7.469, 15.349], [4.307, 7.989, 21.712], [4.339, 2.733, 23.662], [10.018, 8.173, 15.306], [1.031, 0.854, 17.672], [3.205, 4.923, 17.524], [6.279, 3.971, 11.916], [6.384, 5.833, 13.955], [4.814, 4.507, 13.204], [1.424, 4.758, 14.787], [9.934, 2.218, 13.583], [8.093, 2.44, 15.855], [4.059, 3.4, 16.21], [8.761, 10.03, 17.635], [10.003, 9.222, 13.595], [5.641, 3.476, 14.892], [2.357, 8.068, 12.494], [2.449, 0.712, 15.452], [2.421, 0.695, 13.393], [0.07, 9.939, 20.057], [9.779, 8.228, 19.531], [6.38, 0.641, 17.794], [7.155, 10.188, 15.504]]}, "structure_after_r2SCAN": {"cell_angstrom": [10.5, 10.5, 29.0], "elements": "O Si O Si O O O Si Si Si Si O O O O O O O Si O O O O O O O O Si Si O O O Si Si Si Si O O O O O Si O Si Si O O Si O O O Si Si Si O O Si O O O O O O O O O O Si Si O O Si O O O O Hf O Hf O Hf O O O O O O O Hf O O O O Hf O Hf Hf Hf Hf Hf O O O O O O O O Hf Hf O O O O O O O O Hf Hf O O Hf O Hf O O Hf O Hf O Hf O O Hf O Hf O Hf Hf O Hf O O O O O O O Zr Hg Hg O Zr O Hg O Hg Zr O O Zr O O", "tags": "11100011011101111000110011011101001011001111000111100000000100000100000112211211111112122112122122112222121111211122211212222222211211212212112211111111111111111111", "positions_angstrom": [[8.851, 3.492, 11.817], [2.848, 1.932, 12.313], [7.154, 2.142, 10.279], [8.991, 2.382, 6.38], [5.299, 9.043, 7.279], [9.316, 6.219, 5.294], [3.505, 0.296, 18.322], [10.278, 10.35, 10.422], [4.609, 7.704, 7.862], [1.819, 4.456, 11.426], [7.268, 2.803, 11.748], [3.227, 1.549, 10.765], [9.418, 9.768, 7.641], [1.375, 10.466, 10.12], [6.889, 5.617, 9.571], [3.069, 5.202, 12.078], [4.319, 5.175, 9.6], [3.86, 3.095, 8.167], [1.38, 1.75, 6.739], [6.755, 5.609, 5.286], [1.563, 2.972, 12.104], [4.881, 7.632, 9.445], [10.026, 8.776, 5.293], [5.055, 3.831, 6.027], [8.399, 6.118, 12.038], [9.216, 0.793, 9.599], [8.08, 2.36, 7.734], [5.473, 6.217, 10.032], [9.388, 5.02, 11.428], [1.641, 6.898, 15.978], [10.437, 7.407, 7.492], [4.048, 2.787, 12.923], [5.292, 5.45, 5.96], [2.692, 6.386, 6.311], [2.593, 0.822, 9.464], [8.342, 5.941, 8.92], [5.704, 6.596, 11.614], [9.465, 5.258, 9.824], [0.071, 2.704, 6.652], [8.96, 0.892, 5.675], [1.957, 4.255, 9.808], [7.178, 10.06, 17.008], [0.428, 5.21, 11.864], [0.794, 8.304, 16.112], [9.948, 10.167, 6.143], [8.339, 5.241, 7.479], [8.464, 3.611, 5.461], [7.786, 1.356, 9.013], [9.931, 0.119, 11.967], [1.863, 9.438, 15.728], [7.15, 1.812, 13.026], [4.161, 2.634, 6.645], [5.199, 0.071, 7.794], [8.218, 5.172, 5.86], [0.951, 0.298, 6.141], [2.693, 2.35, 5.973], [10.4, 7.28, 5.861], [2.547, 5.174, 7.404], [3.906, 0.121, 8.772], [10.089, 8.782, 9.964], [8.208, 7.57, 8.76], [5.4, 6.366, 7.327], [3.919, 6.022, 5.277], [6.625, 0.3, 8.502], [1.715, 1.569, 8.302], [4.788, 8.175, 14.889], [4.995, 1.237, 6.668], [9.597, 8.398, 8.491], [3.162, 4.442, 8.732], [3.12, 7.67, 7.205], [1.366, 6.71, 5.459], [7.021, 6.736, 12.627], [4.376, 1.416, 15.531], [1.89, 9.939, 23.522], [1.89, 6.442, 23.526], [0.097, 6.46, 19.771], [4.15, 4.499, 19.334], [1.888, 2.939, 23.522], [5.054, 1.478, 18.964], [2.257, 9.852, 20.143], [1.752, 1.198, 19.339], [0.465, 8.166, 17.726], [2.668, 5.835, 19.757], [5.5, 6.159, 19.594], [8.018, 4.958, 18.502], [4.295, 4.692, 21.513], [5.488, 10.032, 19.841], [9.544, 4.697, 21.511], [3.04, 8.19, 23.098], [0.053, 1.08, 15.014], [3.524, 5.322, 14.745], [9.548, 8.189, 21.513], [6.572, 8.562, 17.166], [3.037, 1.19, 23.095], [6.815, 1.192, 21.709], [6.418, 1.722, 14.935], [0.454, 9.94, 21.993], [5.705, 6.441, 21.997], [3.827, 9.006, 19.414], [8.85, 4.491, 16.414], [9.541, 1.196, 21.51], [1.57, 4.692, 21.708], [9.581, 9.944, 23.461], [9.579, 2.944, 23.462], [9.912, 4.423, 14.739], [9.582, 6.441, 23.468], [4.984, 3.225, 17.703], [0.089, 5.126, 17.552], [1.635, 6.326, 18.182], [9.781, 4.419, 19.318], [6.819, 4.693, 21.707], [5.514, 6.29, 16.609], [9.392, 2.978, 17.828], [7.384, 8.148, 13.301], [4.291, 1.191, 21.512], [7.142, 6.441, 23.525], [4.332, 9.942, 23.47], [7.984, 6.312, 16.262], [9.652, 1.318, 16.814], [8.286, 1.192, 23.094], [2.164, 2.854, 15.724], [4.332, 6.439, 23.466], [8.291, 8.19, 23.097], [1.574, 8.191, 21.706], [3.037, 4.689, 23.096], [7.138, 2.943, 23.524], [6.822, 8.19, 21.708], [5.701, 2.942, 21.996], [7.14, 9.94, 23.523], [6.864, 6.56, 18.169], [0.47, 2.886, 19.903], [5.702, 9.94, 21.997], [7.949, 7.853, 19.196], [3.146, 2.641, 19.42], [0.452, 2.942, 21.993], [3.281, 7.812, 17.894], [8.289, 4.692, 23.096], [1.566, 1.191, 21.706], [3.78, 6.994, 16.054], [0.454, 6.442, 21.997], [5.676, 3.076, 19.997], [6.69, 7.687, 15.213], [4.296, 8.197, 21.515], [4.328, 2.941, 23.465], [9.931, 8.32, 15.246], [0.99, 1.044, 17.488], [3.165, 5.111, 17.399], [6.265, 4.027, 11.848], [6.384, 5.97, 13.911], [4.817, 4.644, 13.102], [1.383, 4.933, 14.62], [9.925, 2.339, 13.472], [8.077, 2.553, 15.734], [3.994, 3.592, 16.073], [8.726, 10.169, 17.567], [9.939, 9.356, 13.528], [5.625, 3.608, 14.799], [2.41, 8.329, 12.741], [2.362, 0.897, 15.428], [2.403, 0.793, 13.36], [-0.028, 10.252, 19.934], [9.719, 8.429, 19.356], [6.374, 0.857, 17.527], [7.163, 10.236, 15.363]]}, "run_times": ["melt and quench of 2 cells with the learned potential PET-MAD, 64 runs (164 atoms): 2,432 to 6,068 s each on 4 vCPUs (AMD EPYC, Intel Xeon).", "r²SCAN relaxation, 117 runs (164 atoms): 139 to 2,108 s each on 16 vCPUs (AMD EPYC, Intel Xeon).", "HSE06 single point, 2 runs (164 atoms): 415 to 482 s each on 16 vCPUs (AMD EPYC)."]}